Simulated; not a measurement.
{"formula": "BaSn5", "space_group": "P6/mmm", "property": "sound speeds, the Debye temperature, and rough estimates of the thermal conductivity", "method": {"name": "Christoffel's equation for sound, starting from the crystal as relaxed in vdW-DF-cx", "program": "VASP 6.6.1", "run_in": "vdW-DF-cx", "by_quantity": ["Debye temperature, longitudinal speed of sound, transverse speed of sound: vdW-DF-cx, from the elastic constants"], "in_general": "The elastic constants, from strained cells in the ground state's own method, give the speeds and the Debye temperature. Cahill's model gives the conductivity of a glass, and Slack's formula a rough one for the crystal, with no scattering calculated and the anharmonicity guessed from Poisson's ratio. In our test on 51 measured crystals, with r²SCAN's elastic constants, Slack's was typically off by a factor of 2.6, either way. The ground state's own program gives the stresses. Our own scripts fit the elastic constants to them, and apply the published formulas."}, "structure": {"cell": {"a": 5.368, "c": 7.015}, "sites": [["Ba", "1a", 0, 0, 0], ["Sn", "1b", 0, 0, 0.5], ["Sn", "4h", "1/3", "2/3", 0.2871]], "relaxed_in": "vdW-DF-cx", "starting_structure": "a calculated one from the Materials Project"}, "values": {"longitudinal_sound_speed_of_a_polycrystal_in_km/s": 3.1, "shear_sound_speed_of_a_polycrystal_in_km/s": 1.64, "Debye_mean_of_the_sound_speeds_in_km/s": 1.81, "highest_sound_speed_in_any_direction_in_km/s": 3.25, "lowest_sound_speed_in_any_direction_in_km/s": 1.3, "acoustic_impedance_of_a_polycrystal_in_MRayl": 21.5, "Debye_temperature_from_the_elastic_constants_in_K": 175, "least_lattice_thermal_conductivity_at_300_K_by_Cahill's_model_in_W/(m_K)": 0.37, "lattice_thermal_conductivity_at_300_K_by_Slack's_formula_in_W/(m_K)": null}, "notes_on_the_results": {"notes": ["Sound, from the elastic constants by VASP's vdW-DF-cx: in a polycrystal 3.10 km/s lengthwise and 1.64 in shear, from a bulk modulus of 41.7 GPa, a shear modulus of 18.7 GPa and a density of 6.93 g/cm³. Its acoustic impedance is 21.5 MRayl.", "The three waves' speeds in km/s are 3.25, 1.82 and 1.30 along a; 3.13, 1.82 and 1.82 along c. Over all directions they range from 1.30 to 3.25.", "Debye temperature: 175 K, from a mean speed of 1.81 km/s, which is over the single crystal's directions and weights the slowest waves most.", "Cahill's model gives 0.37 W/(m K) at 300 K for the conductivity that its lattice would have as a glass, which is roughly the least that it could have.", "In vdW-DF-cx it is a metal, whose electrons carry and scatter heat, so Slack's estimate is left out."]}, "run_times": {"this_calculation": ["The learned potential PET-OMat, finite-difference Hessian to precondition DFT's relaxation, 4 runs (6 atoms): 13 to 15 s each on 4 vCPUs (AMD EPYC), summing to 55 s.", "VASP, vdW-DF-cx relaxation in a fixed cell for the elastic constants, 4 runs (6 atoms, 1,690 k-points): from 13 min to 56 min (both of those: 4 steps) on 16 vCPUs, summing to 2.2 h.", "Together these used 35 vCPU-hours."]}}